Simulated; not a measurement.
{"material": "amorphous W₈₀La₂₀", "nominal_atomic_percent": {"La": 20.0, "W": 80.0}, "how_its_cells_were_made": "The learned potential PET-MAD-S 1.6 cooled 6 melts of about 100 atoms (starting temperature 2800 to 2900 K) at 22 to 66 K/ps, with its pressure corrected to DFT's, to 45% of their starting temperature, and then to 300 K in a few ps. VASP, in r²SCAN at one k-point, without spin, then relaxed each glass's atoms and volume at 0 K. So fast a quench leaves more disorder than a real glass has, and the composition may really crystallise or unmix.", "caution": "Some of these results are doubtful; see the notes after them.", "cell": "Number 6 of 6. One cell's values scatter about the glass's.", "atoms_in_the_cell": {"La": 20, "W": 80}, "structure": {"method": "A learned potential's quench, relaxed in r²SCAN by VASP.", "cubic_cell_side_angstrom": 12.741, "positions_angstrom": {"La": [[0.91, 12.71, 10.32], [5.71, 3.07, 3.52], [1.54, 8.56, 2.06], [10.78, 2.33, 12.48], [2.55, 2.69, 11.17], [11.23, 3.76, 2.82], [1.21, 5.22, 0.6], [12.37, 4.84, 6.57], [1.73, 2.02, 7.81], [10.48, 12.55, 10.15], [8.57, 4.7, 4.8], [11.81, 4.26, 10.12], [1.0, 0.47, 1.24], [11.74, 0.01, 5.12], [7.47, 1.64, 5.83], [8.55, 12.68, 2.67], [10.15, 1.92, 7.92], [7.74, 3.09, 0.87], [11.2, 11.4, 1.02], [2.03, 2.69, 3.39]], "W": [[7.43, 3.61, 8.38], [5.94, 12.4, 1.05], [6.73, 8.18, 1.24], [5.55, 1.38, 11.56], [6.16, 5.77, 2.21], [11.55, 6.76, 2.65], [7.49, 10.39, 0.18], [12.14, 9.82, 10.7], [3.86, 10.7, 4.96], [3.71, 7.48, 9.36], [6.6, 5.96, 12.21], [1.11, 5.91, 4.05], [10.1, 7.27, 7.2], [5.69, 4.38, 6.62], [5.01, 0.22, 3.84], [8.23, 7.71, 9.58], [7.46, 7.76, 3.82], [9.19, 5.39, 8.56], [7.42, 6.75, 6.78], [8.02, 2.26, 10.5], [4.51, 4.09, 0.6], [11.6, 9.64, 3.64], [5.81, 11.37, 11.01], [2.5, 11.59, 7.61], [0.19, 7.53, 11.35], [1.1, 9.86, 6.02], [1.13, 11.21, 3.65], [4.25, 6.95, 0.75], [12.45, 11.05, 7.95], [6.18, 5.86, 9.24], [5.17, 2.42, 8.67], [2.75, 8.06, 11.71], [8.13, 9.26, 6.95], [8.71, 4.91, 11.07], [7.05, 0.32, 8.92], [8.79, 10.31, 4.44], [3.61, 9.26, 7.32], [4.7, 8.4, 3.04], [1.83, 7.03, 7.19], [1.58, 6.08, 9.64], [6.39, 10.42, 2.94], [3.52, 11.35, 2.37], [6.01, 8.58, 8.58], [10.88, 9.79, 6.2], [3.51, 4.72, 8.44], [7.94, 12.72, 11.85], [8.71, 7.64, 12.33], [10.6, 7.19, 10.32], [5.57, 11.03, 7.96], [5.82, 9.0, 5.59], [12.33, 8.07, 8.24], [3.95, 5.65, 11.2], [1.74, 10.36, 12.14], [3.55, 12.3, 12.26], [1.5, 9.37, 9.21], [3.93, 2.56, 5.92], [12.46, 7.72, 5.28], [3.49, 5.72, 2.95], [8.92, 6.26, 1.86], [4.18, 1.45, 1.28], [9.21, 9.12, 2.12], [9.86, 7.62, 4.59], [10.7, 5.59, 0.1], [4.49, 9.81, 0.41], [5.85, 3.83, 10.83], [3.67, 10.32, 10.13], [6.69, 11.57, 5.59], [7.84, 10.48, 9.73], [4.05, 0.18, 9.53], [5.79, 8.39, 11.3], [9.64, 9.87, 11.56], [3.11, 4.97, 5.59], [10.17, 9.6, 8.82], [2.89, 7.83, 4.96], [4.62, 6.83, 7.01], [8.91, 11.68, 7.28], [5.45, 6.24, 4.68], [2.47, 0.04, 5.19], [11.25, 8.21, 0.53], [4.73, 0.4, 6.87]]}}, "density": {"method": "The volume that VASP's r²SCAN gave after the learned potential's quench.", "known_error": "Against 31 measured amorphous metals it was 3% high on average, and its root-mean-square error in a change was 9%.", "g_per_cm3": 14.0}, "resistivity": {"method": "Calculated by the Kubo–Greenwood formula, in r²SCAN without spin, by our plane-wave PAW DFT code, at 500 eV on a shifted 3×3×3 mesh. The formula's delta function is broadened to a half-width of 0.1 eV at 1/e of its height. The conductivity is averaged over the axes. The structure is VASP's relaxed one, with no thermal motion, so the temperature enters only by the Fermi function. Spin–orbit coupling, localisation beyond the cell, and a real sample's impurities, voids and surfaces are left out.", "known_error": "It narrowly missed our bar on 93 measured amorphous metals with under 40% of Mn, Fe and Co. It was about 10% low on average, and the root-mean-square error of the logarithm was 26% (32% among films), against 53% for one constant. By a split made afterwards, the 71 that are based on transition metals give 21% against 28%, with 83% of clearly different pairs in the right order, where our bar is 85%. All ten that measure over 300 µΩ cm came out at 0.4 to 0.7 of that. Only one of the 93 held nitrogen, and none was a boride or phosphide of an early transition metal.", "cautions": ["Some of these results are doubtful; see the notes after them."], "at_300_k_microohm_cm": 152.0, "at_other_broadenings_microohm_cm": {"0.05 eV": 164.0, "0.2 eV": 144.0, "0.4 eV": 139.0}, "notes_on_the_results": {"cautions": ["In this cell, the program found no broadening at which the conductivity is level at 300 K.", "Among the checked alloys that were calculated at 100 to 200 µΩ cm, one constant did as well as this method (22%), so a small difference from another such alloy may not be real."]}}, "density_of_states": {"method": "Our sums over the same levels, in r²SCAN without spin, by our plane-wave PAW DFT code, each broadened by exp(−x²/s²) with s = 0.15 eV, and counting both spins.", "known_error": "It wasn't checked against measurements. A measured Sommerfeld coefficient is larger than the bare one, by the electrons' coupling to vibrations and spins.", "at_the_fermi_level_per_ev_and_atom": 0.85}, "notes_on_the_results": {"caution": ["Some or all of this alloy's cells have partly unmixed, into domains about as wide as a cell. So the values can depend on the cell's size, and needn't be a uniform glass's."]}, "run_times": ["r²SCAN ground state and Kubo–Greenwood sums in our DFT code (100 atoms): 519 s on 16 vCPUs (AMD EPYC)."]}